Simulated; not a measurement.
{"formula": "In2SnBr6", "space_group": "R3", "property": "orbital make-up of the electronic states", "method": {"name": "r²SCAN+rVV10, with Löwdin's projections of the states", "program": "our DFT code", "known_error": "In our tests on 61 crystals, our DFT code and VASP agreed within 0.05 eV on a centre and 1 point on a share nine times in ten, but another choice of orbitals often changes a share by 10 to 60% of itself, and typically moves a centre by 0.1 eV, or by 0.3 for an early metal's d and 0.7 for a metal's p."}, "notes": ["Our DFT code projects the states on free atoms' orbitals, made orthogonal by Löwdin's method, and our own script averages over energy, so counts and shares are approximate.", "A shell's centre is the mean energy of the middle 80% of its filled states, over all its element's atoms, and its marks are the means around their 10% and 90% points. Its count includes its share of the bonds, so a formally empty shell has one too.", "Energies are from the valence-band top, and states are counted down to −17 eV. A shell may have gaps between its marks, so its centre is a mean and needn't be a level. Weight in a distant band can pull a mark far out, and the centre too.", "The shares of the highest filled and the lowest empty state are means over any states that are degenerate with them. Those within 0.3 eV can differ, since a flatter band nearby can outweigh that state.", "The rest of the states lies in shells that aren't named, such as most elements' outer s, or in no orbital, as between the atoms.", "These states are calculated without spin–orbit coupling, which would split Br 4p, In 5p and Sn 5p.", "The remaining notes are on the crystal's structure and ground state.", "The gap of a halide in r²SCAN+rVV10 is typically 25 to 35% too narrow, by our tests."], "values": {"filled_shells": {"In 5s": {"electrons_per_atom": 1.4, "centre_eV": -3.16, "lower_mark_eV": -7.7, "upper_mark_eV": -0.1}, "In 5p": {"electrons_per_atom": 1.2, "centre_eV": null, "lower_mark_eV": null, "upper_mark_eV": -1.8}, "Sn 5s": {"electrons_per_atom": 1.9, "centre_eV": -5.15, "lower_mark_eV": -6.8, "upper_mark_eV": -0.6}, "Sn 5p": {"electrons_per_atom": 1.4, "centre_eV": null, "lower_mark_eV": null, "upper_mark_eV": -1.5}, "Br 4p": {"electrons_per_atom": 5.3, "centre_eV": -2.18, "lower_mark_eV": -4.2, "upper_mark_eV": -1.0}}, "shares_within_0.3_eV_of_the_valence_band_top_percent": {"Br 4p": 52, "In 5s": 44, "In 5p": 2, "the rest": 1}, "shares_within_0.3_eV_of_the_conduction_band_bottom_percent": {"In 5s": 49, "Br 4p": 38, "Sn 5p": 3, "In 5p": 1, "the rest": 8}, "shares_of_the_highest_filled_state_percent": {"Br 4p": 53, "In 5s": 45, "In 5p": 1, "the rest": 1}, "shares_of_the_lowest_empty_state_percent": {"In 5s": 51, "Br 4p": 39, "Sn 5p": 1, "Sn 5s": 1, "the rest": 8}}, "structure": {"cell": {"a": 7.441, "c": 18.257}, "sites": [["In", "3a", 0, 0, 0], ["In", "3a", 0, 0, 0.2746], ["Sn", "3a", 0, 0, 0.4766], ["Br", "9b", 0.0155, 0.4445, 0.039], ["Br", "9b", 0.0831, 0.7504, 0.8666]], "relaxed_in": "r²SCAN+rVV10", "starting_structure": "a calculated one from the Alexandria database"}, "ground_state": {"method": "r²SCAN+rVV10", "program": "our DFT code", "energy_above_hull_meV_per_atom": 30, "magnetic_order": "none"}, "notes_on_the_results": {"notes": ["Part of In 5p lies far down, among the s bands, which pull its lower mark down to −14.7 eV, and can pull its centre too, which comes out at −6.07 eV, so neither is given as a value.", "Part of Sn 5p lies far down, among the s bands, which pull its lower mark down to −13.1 eV, and can pull its centre too, which comes out at −3.74 eV, so neither is given as a value."]}, "run_times": {"this_property": ["Our DFT code, r²SCAN+rVV10 single point with density of states (9 atoms, 4×4×4 k-mesh, 9×9×9 k-mesh for the density of states): 15 s on 16 vCPUs (AMD EPYC)."]}}